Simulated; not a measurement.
{"formula": "Sn3(AsO4)F3", "space_group": "R3", "property": "band gap under pressure", "method": {"name": "r²SCAN, from cells of slightly less and more volume with the shape and atoms relaxed, at 0 K", "program": "dft", "known_error": "In our tests of r²SCAN on nine mostly stiff crystals without moments, the gap's dE/d ln V was on average 1.0 eV from the measured one and its dE/dP 7 meV per GPa, though a soft crystal's error per GPa can be many times that."}, "notes": ["The slopes leave out spin–orbit coupling, which can change them.", "The remaining notes are on the crystal's structure and ground state.", "The gap in r²SCAN is typically 20 to 30% too narrow, by our tests."], "structure": {"cell": {"a": 12.159, "c": 4.744}, "sites": [["Sn", "9b", 0.0938, 0.5454, 0], ["As", "3a", 0, 0, 0.8371], ["O", "3a", 0, 0, 0.4778], ["O", "9b", 0.0544, 0.1515, 0.9385], ["F", "9b", 0.1295, 0.3977, 0.0729]], "relaxed_in": "r²SCAN", "starting_structure": "a calculated one from the Alexandria database"}, "values": {"gap_slope_with_pressure_meV_per_GPa": -200, "gap_slope_with_log_volume_eV": 2.96, "least_direct_gap_slope_with_log_volume_eV": 2.68, "hydrostatic_bulk_modulus_GPa": 14.8}, "ground_state": {"method": "r²SCAN", "program": "dft", "energy_above_hull_meV_per_atom": 163, "band_gap_eV": 4.04, "band_gap_with_spin_orbit_eV": 3.98, "magnetic_order": "none"}, "notes_on_the_results": {"notes": ["With 2% less and more volume (steps of 0.02 in ln V), and the shape and atoms relaxed, the pressure changes by +0.31 and −0.28 GPa, which is a bulk modulus of 14.8 GPa. Each 1% of volume changes a by 0.40% and c by 0.20%.", "The r²SCAN gap changes by −64 meV when squeezed and by +55 meV when stretched, so dE/d ln V is 2.96 eV and dE/dP is −200.5 meV per GPa.", "The least direct gap changes by −58 meV when squeezed and by +49 meV when stretched, so its dE/d ln V is 2.68 eV and its dE/dP is −181.5 meV per GPa."]}, "run_times": {"this_property": ["r²SCAN relaxation in a fixed cell, 5 runs (11 atoms, 200 k-points): from 6 s (3 steps) to 26 s (7 steps) on 16 vCPUs, summing to 70 s.", "r²SCAN single point with band energies, 3 runs (11 atoms, 54 k-points, bands at 37 k-points): 16 to 25 s each on 4 vCPUs (Intel Xeon), summing to 58 s.", "Together these used 23 vCPU-minutes."]}}